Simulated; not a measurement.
{"formula": "OsAl2", "space_group": "I4/mmm", "property": "relaxed structure and ground state", "method": {"name": "r²SCAN", "program": "ABINIT 10.8.3", "in_general": "The crystal is relaxed with density functional theory in ABINIT, a plane-wave PAW code, using r²SCAN, a meta-GGA functional, with spin. DFT starts from a learned potential's guess (PET-MAD or PET-OMat) where that lies near the starting structure, and from the starting structure too where the guess goes far. A few collinear magnetic orders are tried wherever a moment survives, and the relaxation keeps the starting symmetry unless such an order lowers it. All this is at 0 K, for perfectly ordered crystals, without zero-point energy, spin–orbit coupling, a Hubbard U or long-range dispersion forces. ABINIT's PAW files are the JTH set, which was made with PBE."}, "structure": {"cell": {"a": 3.158, "c": 8.308}, "sites": [["Os", "2a", 0, 0, 0], ["Al", "4e", 0, 0, 0.3386]], "relaxed_in": "r²SCAN", "starting_structure": "a calculated one from the Materials Project", "before_relaxation": {"space_group": "I4/mmm", "cell": {"a": 3.155, "c": 8.303}, "sites": [["Os", "2a", 0, 0, 0], ["Al", "4e", 0, 0, 0.3387]]}}, "values": {"volume_Å3_per_atom": 13.81, "density_g_per_cm3": 9.79, "formation_energy_eV_per_atom": -0.643, "band_gap_eV": 0.47, "least_direct_gap_eV": 1.45, "magnetic_order": "none"}, "notes_on_the_results": {"notes": ["Relaxed OsAl₂: space group I4/mmm, 3 atoms in the primitive cell, 13.81 Å³ per atom, 9.79 g/cm³", "Neighbours: Os has 10 Al (8 at 2.60 and 2 at 2.81 Å) and 4 Os at 3.16 Å. Al has 5 Os (4 at 2.60 and 1 at 2.81 Å) and 5 Al (4 at 2.67 and 1 at 2.68 Å).", "Formation energy: −0.643 eV per atom, from hcp Os (space group P6_3/mmc) and fcc Al (space group Fm-3m).", "Magnetism: no moments survive from a start with parallel spins.", "Band gap (r²SCAN): 0.47 eV, indirect, from a point near k = (0.22, 0.22, 0) to a point near k = (0.31, 0.31, 1). The least direct gap is 1.45 eV, at a point near k = (0.5, 0.37, 0.5). Here k is in the reciprocal axes of the conventional cell."]}, "run_times": {"this_calculation": ["ABINIT, r²SCAN single point, 2 runs (3 atoms): 37 s (512 k-points) and 40 s (128 k-points, spin-polarised, light settings) on 16 vCPUs.", "The learned potential PET-OMat, finite-difference Hessian to precondition DFT's relaxation (3 atoms): 9 s on 4 vCPUs (AMD EPYC).", "ABINIT, r²SCAN relaxation (3 atoms, 200 k-points, 3 steps): 54 s on 16 vCPUs (Intel Xeon).", "ABINIT, r²SCAN single point with band energies (3 atoms, 512 k-points, bands at 384 k-points): 64 s on 16 vCPUs (AMD EPYC).", "Together these used 53 vCPU-minutes."]}}